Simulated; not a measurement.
{"formula": "NaPO3NH3", "space_group": "P6_3", "property": "electric field gradients and quadrupole couplings", "method": {"name": "r²SCAN", "program": "dft", "known_error": "In our tests on 74 crystals, 83 quadrupole couplings of various elements lay typically 10% from the measured ones, and within 25% four times in five, though small ones can be far off."}, "notes": ["The gradients are for atoms at rest. Vzz is the tensor's principal value of largest size. A coupling is the size of eQVzz/h, for the isotope's tabulated quadrupole moment Q (Stone, IAEA, INDC(NDS)-0833, 2021).", "Our tests had no ²H, and no ¹⁴N in a molecule. Where water or a CH₃, NH₃ or NH₄ group turns, a measured coupling is an average, and can be far smaller.", "The remaining notes are on the crystal's structure and ground state.", "The gap in r²SCAN is typically 20 to 30% too narrow, by our tests."], "values": {"sites": {"Na": {"Vzz_1e21_V_per_m2": 0.024, "asymmetry": 0.0, "Vzz_axis": "along c", "isotope": "23Na", "quadrupole_coupling_size_MHz": 0.06, "highest_NQR_line_MHz": 0.03}, "P": {"Vzz_1e21_V_per_m2": 6.87, "asymmetry": 0.0}, "O": {"Vzz_1e21_V_per_m2": 7.8, "asymmetry": 0.1, "isotope": "17O", "quadrupole_coupling_size_MHz": 4.83, "highest_NQR_line_MHz": 1.45}, "N": {"Vzz_1e21_V_per_m2": -0.065, "asymmetry": 0.0, "isotope": "14N", "quadrupole_coupling_size_MHz": 0.032, "highest_NQR_line_MHz": 0.024}, "H": {"Vzz_1e21_V_per_m2": 2.47, "asymmetry": 0.02, "isotope": "2H", "quadrupole_coupling_size_MHz": 0.171, "highest_NQR_line_MHz": 0.129}}}, "structure": {"cell": {"a": 5.743, "c": 5.995}, "sites": [["Na", "2a", 0, 0, 0], ["P", "2b", "1/3", "2/3", 0.1901], ["O", "6c", 0.1495, 0.3739, 0.2485], ["N", "2b", "1/3", "2/3", 0.8923], ["H", "6c", 0.1549, 0.6473, 0.8314]], "relaxed_in": "r²SCAN", "starting_structure": "a calculated one from the Materials Project"}, "ground_state": {"method": "r²SCAN", "program": "dft", "energy_above_hull_meV_per_atom": 0, "magnetic_order": "none"}, "run_times": {"this_property": ["r²SCAN single point with electric field gradients (18 atoms, 7×7×7 k-mesh): 12 s on 4 vCPUs (AMD EPYC)."]}}